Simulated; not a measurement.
{"formula": "Y2MgCo2", "space_group": "P4/mbm", "property": "optical response and colour of a metal", "method": {"name": "r²SCAN", "program": "dft", "known_error": "In our tests on 21 metals, its reflectance near 633 nm missed the measured one by 4 percentage points in the median, but by 19 to 28 in copper, TiN and AuAl₂, and in an earlier test by 38 in VN."}, "notes": ["The spectrum is that of independent particles, without local fields or spin–orbit coupling. The free electrons' damping isn't calculated, but taken as 0.1 eV. The transitions between bands are smeared by 0.1 eV, and their lifetimes, which would smooth peaks and dips, are left out.", "A reflectance is a flat surface's at normal incidence, and the colour is that of its mirror reflection in daylight. They and ε are means over polarisations. The film is free-standing and has that mean ε, and the sunlight is AM1.5G. The sphere is far smaller than the wavelength, and a value for a range is a mean over photon energy. The dip is the lowest clear local minimum from 390 to 750 nm, and its place is only rough.", "These are the figures of the magnetic order that is given, and can change much with that order. The plasma energy and colour can be far off if the moments are false.", "The lowest plasmon is taken as the first energy at which ε₁ rises through zero with an ε₂ under 2, or under 5 if that zero is sharp. The strongest peak of energy loss can lie far higher. Over 8 eV ε₁ often grazes zero, so the plasmon can be many eV wide, and another zero could have counted. Its energy hasn't been tested against measurement.", "The remaining notes are on the crystal's structure and ground state.", "r²SCAN puts the magnetic metals Cr, Fe and Co too low in energy beside many of their compounds, so one that has been made can seem unstable, most of all where that element is among its competing phases.", "r²SCAN can give a metal moments that are too large, or that the real one lacks, and can choose the wrong order."], "caution": "The crystal's structure or ground state is in some doubt; see the notes after the results.", "values": {"unscreened_plasma_energy_of_free_electrons_eV": 2.1, "least_unscreened_plasma_energy_over_polarisations_eV": 1.96, "polarisation_of_plasmon_and_onset": "along c", "lowest_plasmon_eV": 13.0, "interband_onset_eV": null, "reflectance_percent": {"450 nm": 60, "550 nm": 56, "633 nm": 57, "650 nm": 57}, "permittivity_at_633_nm": {"ε1": -2.8, "ε2": 21}, "dip_in_reflectance": {"wavelength_nm": 600, "reflectance_percent": 55}, "interband_ε2": {"0.5 eV": 54, "0.75 eV": 50, "1 eV": 41, "1.25 eV": 40, "1.5 eV": 27, "2 eV": 20, "3 eV": 12, "5 eV": 3.6}, "plasmonic_quality_−ε1/ε2_at_633_nm": 0.13, "colour_CIELAB": {"L*": 80, "a*": 0, "b*": -3, "C*": 3}, "sunlight_absorbed_by_an_opaque_piece_percent": 40, "daylight_through_a_10_nm_film_percent": 22, "width_of_hyperbolic_range_eV": 0.0, "absorption_of_a_small_sphere_in_water_um2_per_um3": {"400 to 700 nm": 16, "700 to 1350 nm": 4.7}, "mean_interband_ε2_from_800_to_2500_nm": 42}, "structure": {"cell": {"a": 7.502, "c": 3.725}, "sites": [["Y", "4g", 0.1802, 0.6802, 0], ["Mg", "2b", 0, 0, 0.5], ["Co", "4h", 0.3933, 0.8933, 0.5]], "relaxed_in": "r²SCAN", "starting_structure": "a calculated one from the Alexandria database"}, "ground_state": {"method": "r²SCAN", "program": "dft", "energy_above_hull_meV_per_atom": 75, "magnetic_order": "antiferromagnetic"}, "notes_on_the_results": {"notes": ["The free electrons' plasma energy is 2.10 eV (2.0 across c and 2.4 along c). The plasmon is given for light polarised along c, where the crystal conducts best. That polarisation's ε₁ first rises through zero at 0.64 eV, but with an ε₂ of 50 that is too damped to count as a plasmon. The lowest zero that is sharp, or has little loss, is the plasmon at 13.00 eV.", "For light polarised along c, the ε₂ of the transitions between bands is already over 1 at 0.3 eV, the lowest energy that is looked at, so no onset is given. A clear window, in which it stays under 1 just above the plasmon, is looked for only where the plasmon lies under 5 eV.", "At 633 nm, depending on the polarisation, it reflects 58% across c and 54% along c, a contrast of 4 points.", "The absorption of a small sphere of it in water has no strong, clear peak between 0.5 and 5 eV, but rises to 118 μm² per μm³ by 5 eV. The sphere's plasmon needs ε₁ near −3.5 and a small ε₂.", "From 2.07 eV to 2.72 eV, ε₁ is negative for one polarisation and positive for another, and that is the widest of several such stretches. But to count as hyperbolic it has to be larger in size than ε₂ in both, and no such range is 0.05 eV wide. Within that stretch it comes nearest at 2.32 eV, where ε is −7.7 + 21i across c and 3.9 + 16i along c.", "The remaining notes are on the crystal's structure and ground state.", "Another structure of this formula, one built by analogy with a form of Y₂Co₂Cd, in space group Cmmm, lies 70 meV per atom below the crystal."]}, "run_times": {"this_property": ["r²SCAN single point with independent-particle optics (10 atoms, 448 k-points, 112-point k-mesh for the optics, 167 bands, k·p interpolation between the k-points, spin-polarised): 70 s on 16 vCPUs (Intel Xeon)."]}}